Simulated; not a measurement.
{"formula": "HfTi3O8", "space_group": "P-1", "property": "point defect", "of": {"defect": "Hf on Ti's site", "site": ["Ti", "2i", 0.2172, 0.2761, 0.7245]}, "method": {"name": "DD-RSH-CAM supercell at one k-point, with the atoms held where r²SCAN left them after a search in PBEsol, and corrected for its size", "program": "VASP 6.6.1, with our DFT code for the band gap and the permittivities, and pydefect 0.10.1 for the correction", "known_error": "This sort of defect wasn't checked systematically, but donors' levels deeper than 0.1 eV were 0.4 eV from measured ones on average, and anion vacancies' 0.2 eV."}, "notes": ["VASP then ran DD-RSH-CAM on three of the defect's structures and on the perfect cell, with the atoms held. Those are the states that were stable in r²SCAN or might become so, and the hybrid hasn't tested any other charge. The valence-band top is the perfect cell's highest level, moved by r²SCAN's step from its k-point to the true top, and the gap of 4.9 eV is DD-RSH-CAM's by our DFT code. These values leave out spin–orbit coupling, which hardly changes the ground state's gap. DD-RSH-CAM's share of exact exchange falls from 100% at short range to 16% at long range, which is the inverse of the crystal's electronic permittivity, and is half way between at 0.3 Å. Where a band edge is made of d levels whose shell isn't full, DD-RSH-CAM's gap can be far too wide: by 1 to 3 eV in the monoxides from MnO to NiO (Liu et al., 2020, J. Phys.: Condens. Matter 32, 015502). In our tests it is 0.7 eV too wide in TiO₂, whose shell is empty, and in LiCoO₂, whose cobalt has no moment, it is 6.5 eV where HSE06 gives 4.2.", "Where Hf has a partly filled d or f shell, its levels are less sure, since its structures and spins are r²SCAN's, and a hybrid too can misplace such a shell.", "An electron that might trap itself beside it wasn't sought. This Hf has no valence electron left to give once the defect's charge is 0, so at +2 the further holes are on the host's atoms, some of which may have formed a new bond. Only the nearest neighbours are listed, so longer bonds may be left out.", "The remaining notes are on the crystal's structure and ground state.", "The gap in r²SCAN is typically 20 to 30% too narrow, by our tests."], "caution": "Some of these results are doubtful; see the notes after them.", "structure": {"cell": {"a": 4.891, "b": 5.16, "c": 9.853, "alpha": 91.16, "beta": 90.99, "gamma": 99.23}, "sites": [["Hf", "2i", 0.2148, 0.2923, 0.228], ["Ti", "2i", 0.2172, 0.2761, 0.7245], ["Ti", "2i", 0.2349, 0.7904, 0.5234], ["Ti", "2i", 0.2372, 0.7901, 0.0265], ["O", "2i", 0.0377, 0.0412, 0.3764], ["O", "2i", 0.0461, 0.0427, 0.8702], ["O", "2i", 0.0598, 0.5562, 0.3781], ["O", "2i", 0.0687, 0.5327, 0.881], ["O", "2i", 0.4231, 0.6312, 0.6524], ["O", "2i", 0.4411, 0.1368, 0.5934], ["O", "2i", 0.4409, 0.6567, 0.1605], ["O", "2i", 0.4441, 0.1448, 0.0863]], "relaxed_in": "r²SCAN", "starting_structure": "an ordered model of a disordered alloy, made by putting other elements into a structure from the Materials Project or the Crystallography Open Database and relaxing it with the learned potential PET-OMat"}, "values": {"host_band_gap_eV": 4.87, "stable_charges": [2, 0], "further_charges_may_be_stable": true, "transition_levels": [{"charges": "+2/0", "above_valence_band_eV": 0.79, "below_conduction_band_eV": 4.08}]}, "ground_state": {"method": "r²SCAN", "program": "our DFT code", "energy_above_hull_meV_per_atom": 50, "magnetic_order": "none"}, "notes_on_the_results": {"notes": ["Charges from +2 to −2 were calculated, in a supercell of 96 atoms whose images lie 10.3 Å apart. There, at one mean-value k-point, away from Γ, VASP relaxed 17 defect structures with PBEsol, and then, with r²SCAN, the best at each charge that the defect held. A relaxation stops, often at its first step in the second functional, once it is predicted to gain under 4 meV more in the first or 8 meV in the second, and that gain is counted. One that runs out of steps may have up to 50 meV left. The size correction (after Kumagai and Oba) uses a static permittivity of 20 to 37 by axis. Of three sites it is on the one that is lowest at a charge of 0, by 0.12 and 0.24 eV in PBEsol. Its other charges were started only there, and on another site its levels may differ.", "As the Fermi level rises through the gap, the defect's charge goes from +2 to 0. (+2/0) lies 0.79 eV above the valence-band top and 4.08 eV below the conduction-band bottom. It takes more than one electron at once, but there the charge +1 lies 0.02 eV higher, so near that a negative U isn't shown. No negative state was found to be stable in the gap.", "Counting from the valence-band top, the study from r²SCAN's energies, in HSE06's gap of 4.1 eV, has (+2/+1) unsettled at 0.26 eV; (+1/0) at 0.27 eV. That puts (+1/0) 3.79 eV below HSE06's conduction-band bottom. That study's energy at a charge of +1 isn't plain r²SCAN's, whose self-interaction tends to spread a carrier. The trapped hole's energy is taken from its orbital, as calculated in the same structure without that carrier.", "At a charge of 0, it has 7 O at 2.04 to 2.17 Å, where Ti had 7 O at 1.91 to 2.22 Å. At a charge of +2, it has 7 O at 2.04 to 2.14 Å, where Ti had 7 O at 1.91 to 2.22 Å, and one O atom has moved 1.1 Å off its site.", "At a charge of +2, DD-RSH-CAM leaves a force of 1.6 eV/Å, net of any in the perfect cell, on an atom, so that state might gain up to some tenths of an eV by relaxing."]}, "run_times": {"this_property": ["Our DFT code, r²SCAN DFPT permittivity and Born charges with their ground state (24 atoms, 64 k-points, 64-point k-mesh for the density and further k-points of its own for the field's response): 26 s on 16 vCPUs (AMD EPYC).", "Our DFT code, RPA@r²SCAN dielectric matrix at one q-point with its ground state (24 atoms, 4 k-points, 1,023 empty bands, 150 eV screening cutoff): 27 s on 16 vCPUs (AMD EPYC).", "Our DFT code, DD-RSH-CAM single point (24 atoms, 50 k-points): 3.0 min on 16 vCPUs (AMD EPYC).", "Our DFT code, DD-RSH-CAM's screened stand-in single point with band energies (24 atoms, 50 k-points, bands at 5 k-points): 4.3 min on 16 vCPUs (AMD EPYC).", "Our DFT code, r²SCAN single point (24 atoms, 40 k-points): 13 s on 4 vCPUs (AMD EPYC).", "Our DFT code, HSE06 single point with band energies (24 atoms, 50 k-points, bands at 5 k-points): 3.5 min on 16 vCPUs (AMD EPYC).", "Our DFT code, r²SCAN single point with band energies (24 atoms, 96 k-points, bands at 4 k-points): 9 s on 16 vCPUs (AMD EPYC).", "Our DFT code, r²SCAN DFPT Γ-point phonons, permittivity and Born charges with their ground state (24 atoms, 64 k-points, 64-point k-mesh for the density and further k-points of its own for the field's response): 1.7 min on 16 vCPUs (AMD EPYC).", "pydefect, finite-size charge corrections, 23 runs: 2 to 6 s each on 4 vCPUs, summing to 61 s.", "Its runs, timed or not, include those on the perfect crystal, and the semilocal search for the defect's structures."]}}